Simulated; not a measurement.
{"series": "Core levels after adsorption of BMe3 on bare silicides and aluminides", "what_changes": "the compound", "about": "These values are gathered from the members' own records, and the series may have further members that aren't given here. A pair of members is compared in the methods that have both. The methods disagree on it if two put it in opposite orders, each by more than any stated margin, and it's otherwise too close to tell if one is within that margin. Signs are counted likewise. A percentage is null where the mean size is within the margin. Agreement between methods doesn't show that they're right.", "quantities": [{"quantity": "B 1s binding energy from the Fermi level, in eV", "methods_and_checks": ["Plane-wave PAW DFT in VASP 6.6.1, as the difference of total energies with and without a core hole, corrected on a surface for the hole's periodic images. Each functional takes the same structure, which r²SCAN+rVV10 in our DFT code relaxed, mostly from a learned potential's proposal. Each element's binding energies are tied to one measured line, so the functionals' agreement on their size shows little, and it's their changes between members that test them. The runs have a frozen core, and on our test molecules r²SCAN's 2p shifts of Al, Si, P and S were on average 6 to 7% larger than all-electron PySCF's, by up to 0.6 eV, and some metals' were off by as large a share or more. A small shift whose initial- and final-state parts nearly cancel can be off by a larger one. A member with unlike atoms of an element gives the sort that its note names. Unless the quantity names an element, that atom can be of another element from one member to the next, as the one that binds comes first. Outside metals each face has its own zero, its vacuum level, so a change of binding energy between faces includes that of their potentials, and spectra wouldn't show it as it stands. Members can differ in their site and coverage, and their own records have the known errors."], "members": [{"member": "bare C54-TiSi₂(001)", "note": "1s of B in BMe3, bonded to 3 C, and to Si of the surface; its sort is unchecked against measurements", "r²SCAN": 188.45, "RPBE": 188.77, "PBEsol": 188.74}, {"member": "bare NiSi(010), in the setting Pnma, whose b is the shortest axis", "note": "1s of B in BMe3, bonded to 3 C, and to Si and Ni of the surface; its sort is unchecked against measurements", "r²SCAN": 189.22, "RPBE": 189.53, "PBEsol": 189.51}, {"member": "bare RuAl(110)", "note": "1s of B in BMe3, bonded to 3 C, and to 2 Ru of the surface; its sort is unchecked against measurements", "r²SCAN": 188.51, "RPBE": 188.87, "PBEsol": 188.84}], "agreement": {"margin": 0.1, "all methods": {"on_each_member's_sign": {"agree": 3, "disagree": 0}, "on_each_pair's_order": {"agree": 2, "disagree": 0, "too_close_to_tell": 1}}, "RPBE against r²SCAN": {"on_each_member's_sign": {"agree": 3, "disagree": 0}, "on_each_pair's_order": {"agree": 2, "disagree": 0, "too_close_to_tell": 1}, "mean_difference": 0.33, "mean_absolute_difference_as_percent_of_the_mean_size": 0.2, "mean_absolute_difference_in_changes_between_members_as_percent_of_their_mean_size": 6.5}, "PBEsol against r²SCAN": {"on_each_member's_sign": {"agree": 3, "disagree": 0}, "on_each_pair's_order": {"agree": 2, "disagree": 0, "too_close_to_tell": 1}, "mean_difference": 0.303, "mean_absolute_difference_as_percent_of_the_mean_size": 0.2, "mean_absolute_difference_in_changes_between_members_as_percent_of_their_mean_size": 5.2}}}, {"quantity": "shift from free BMe3's B bonded to 3 C, in eV", "methods_and_checks": ["Plane-wave PAW DFT in VASP 6.6.1, as the difference of total energies with and without a core hole, corrected on a surface for the hole's periodic images. Each functional takes the same structure, which r²SCAN+rVV10 in our DFT code relaxed, mostly from a learned potential's proposal. Each element's binding energies are tied to one measured line, so the functionals' agreement on their size shows little, and it's their changes between members that test them. The runs have a frozen core, and on our test molecules r²SCAN's 2p shifts of Al, Si, P and S were on average 6 to 7% larger than all-electron PySCF's, by up to 0.6 eV, and some metals' were off by as large a share or more. A small shift whose initial- and final-state parts nearly cancel can be off by a larger one. A member with unlike atoms of an element gives the sort that its note names. Unless the quantity names an element, that atom can be of another element from one member to the next, as the one that binds comes first. Outside metals each face has its own zero, its vacuum level, so a change of binding energy between faces includes that of their potentials, and spectra wouldn't show it as it stands. Members can differ in their site and coverage, and their own records have the known errors."], "members": [{"member": "bare C54-TiSi₂(001)", "note": "1s of B in BMe3, bonded to 3 C, and to Si of the surface; counted from free BMe3's B bonded to 3 C; its sort is unchecked against measurements", "r²SCAN": -3.71, "RPBE": -3.74, "PBEsol": -3.57}, {"member": "bare NiSi(010), in the setting Pnma, whose b is the shortest axis", "note": "1s of B in BMe3, bonded to 3 C, and to Si and Ni of the surface; counted from free BMe3's B bonded to 3 C; its sort is unchecked against measurements", "r²SCAN": -1.98, "RPBE": -2.1, "PBEsol": -1.92}, {"member": "bare RuAl(110)", "note": "1s of B in BMe3, bonded to 3 C, and to 2 Ru of the surface; counted from free BMe3's B bonded to 3 C; its sort is unchecked against measurements", "r²SCAN": -2.66, "RPBE": -2.71, "PBEsol": -2.52}], "agreement": {"margin": 0.1, "all methods": {"on_each_member's_sign": {"agree": 3, "disagree": 0}, "on_each_pair's_order": {"agree": 3, "disagree": 0}}, "RPBE against r²SCAN": {"on_each_member's_sign": {"agree": 3, "disagree": 0}, "on_each_pair's_order": {"agree": 3, "disagree": 0}, "mean_difference": -0.0667, "mean_absolute_difference_as_percent_of_the_mean_size": 2.4, "mean_absolute_difference_in_changes_between_members_as_percent_of_their_mean_size": 5.2}, "PBEsol against r²SCAN": {"on_each_member's_sign": {"agree": 3, "disagree": 0}, "on_each_pair's_order": {"agree": 3, "disagree": 0}, "mean_difference": 0.113, "mean_absolute_difference_as_percent_of_the_mean_size": 4.1, "mean_absolute_difference_in_changes_between_members_as_percent_of_their_mean_size": 4.6}}}, {"quantity": "C 1s binding energy from the Fermi level, in eV", "methods_and_checks": ["Plane-wave PAW DFT in VASP 6.6.1, as the difference of total energies with and without a core hole, corrected on a surface for the hole's periodic images. Each functional takes the same structure, which r²SCAN+rVV10 in our DFT code relaxed, mostly from a learned potential's proposal. Each element's binding energies are tied to one measured line, so the functionals' agreement on their size shows little, and it's their changes between members that test them. The runs have a frozen core, and on our test molecules r²SCAN's 2p shifts of Al, Si, P and S were on average 6 to 7% larger than all-electron PySCF's, by up to 0.6 eV, and some metals' were off by as large a share or more. A small shift whose initial- and final-state parts nearly cancel can be off by a larger one. A member with unlike atoms of an element gives the sort that its note names. Unless the quantity names an element, that atom can be of another element from one member to the next, as the one that binds comes first. Outside metals each face has its own zero, its vacuum level, so a change of binding energy between faces includes that of their potentials, and spectra wouldn't show it as it stands. Members can differ in their site and coverage, and their own records have the known errors."], "members": [{"member": "bare C54-TiSi₂(001)", "note": "1s of C in BMe3, bonded to 3 H and B, and to Ti of the surface; its sort is unchecked against measurements", "r²SCAN": 284.33, "RPBE": 284.3, "PBEsol": 284.32}, {"member": "bare NiSi(010), in the setting Pnma, whose b is the shortest axis", "note": "1s of C in BMe3, bonded to 3 H and B, and to Si of the surface; its sort is unchecked against measurements", "r²SCAN": 284.39, "RPBE": 284.4, "PBEsol": 284.43}, {"member": "bare RuAl(110)", "note": "1s of C in BMe3, bonded to 3 H and B, and to Ru of the surface; its sort is unchecked against measurements", "r²SCAN": 283.64, "RPBE": 283.7, "PBEsol": 283.73}], "agreement": {"margin": 0.1, "all methods": {"on_each_member's_sign": {"agree": 3, "disagree": 0}, "on_each_pair's_order": {"agree": 2, "disagree": 0, "too_close_to_tell": 1}}, "RPBE against r²SCAN": {"on_each_member's_sign": {"agree": 3, "disagree": 0}, "on_each_pair's_order": {"agree": 2, "disagree": 0, "too_close_to_tell": 1}, "mean_difference": 0.0133, "mean_absolute_difference_as_percent_of_the_mean_size": 0.0, "mean_absolute_difference_in_changes_between_members_as_percent_of_their_mean_size": 12.0}, "PBEsol against r²SCAN": {"on_each_member's_sign": {"agree": 3, "disagree": 0}, "on_each_pair's_order": {"agree": 2, "disagree": 0, "too_close_to_tell": 1}, "mean_difference": 0.04, "mean_absolute_difference_as_percent_of_the_mean_size": 0.0, "mean_absolute_difference_in_changes_between_members_as_percent_of_their_mean_size": 13.3}}}, {"quantity": "shift from free BMe3's C bonded to 3 H and B, in eV", "methods_and_checks": ["Plane-wave PAW DFT in VASP 6.6.1, as the difference of total energies with and without a core hole, corrected on a surface for the hole's periodic images. Each functional takes the same structure, which r²SCAN+rVV10 in our DFT code relaxed, mostly from a learned potential's proposal. Each element's binding energies are tied to one measured line, so the functionals' agreement on their size shows little, and it's their changes between members that test them. The runs have a frozen core, and on our test molecules r²SCAN's 2p shifts of Al, Si, P and S were on average 6 to 7% larger than all-electron PySCF's, by up to 0.6 eV, and some metals' were off by as large a share or more. A small shift whose initial- and final-state parts nearly cancel can be off by a larger one. A member with unlike atoms of an element gives the sort that its note names. Unless the quantity names an element, that atom can be of another element from one member to the next, as the one that binds comes first. Outside metals each face has its own zero, its vacuum level, so a change of binding energy between faces includes that of their potentials, and spectra wouldn't show it as it stands. Members can differ in their site and coverage, and their own records have the known errors."], "members": [{"member": "bare C54-TiSi₂(001)", "note": "1s of C in BMe3, bonded to 3 H and B, and to Ti of the surface; counted from free BMe3's C bonded to 3 H and B; its sort is unchecked against measurements", "r²SCAN": -1.79, "RPBE": -1.92, "PBEsol": -1.79}, {"member": "bare NiSi(010), in the setting Pnma, whose b is the shortest axis", "note": "1s of C in BMe3, bonded to 3 H and B, and to Si of the surface; counted from free BMe3's C bonded to 3 H and B; its sort is unchecked against measurements", "r²SCAN": -0.78, "RPBE": -0.95, "PBEsol": -0.79}, {"member": "bare RuAl(110)", "note": "1s of C in BMe3, bonded to 3 H and B, and to Ru of the surface; counted from free BMe3's C bonded to 3 H and B; its sort is unchecked against measurements", "r²SCAN": -1.51, "RPBE": -1.61, "PBEsol": -1.43}], "agreement": {"margin": 0.1, "all methods": {"on_each_member's_sign": {"agree": 3, "disagree": 0}, "on_each_pair's_order": {"agree": 3, "disagree": 0}}, "RPBE against r²SCAN": {"on_each_member's_sign": {"agree": 3, "disagree": 0}, "on_each_pair's_order": {"agree": 3, "disagree": 0}, "mean_difference": -0.133, "mean_absolute_difference_as_percent_of_the_mean_size": 9.8, "mean_absolute_difference_in_changes_between_members_as_percent_of_their_mean_size": 6.9}, "PBEsol against r²SCAN": {"on_each_member's_sign": {"agree": 3, "disagree": 0}, "on_each_pair's_order": {"agree": 3, "disagree": 0}, "mean_difference": 0.0233, "mean_absolute_difference_as_percent_of_the_mean_size": 2.2, "mean_absolute_difference_in_changes_between_members_as_percent_of_their_mean_size": 8.9}}}, {"quantity": "shift from the substrate's own line, of a surface atom that the species has changed, in eV", "methods_and_checks": ["Plane-wave PAW DFT in VASP 6.6.1, as the difference of total energies with and without a core hole, corrected on a surface for the hole's periodic images. Each functional takes the same structure, which r²SCAN+rVV10 in our DFT code relaxed, mostly from a learned potential's proposal. Each element's binding energies are tied to one measured line, so the functionals' agreement on their size shows little, and it's their changes between members that test them. The runs have a frozen core, and on our test molecules r²SCAN's 2p shifts of Al, Si, P and S were on average 6 to 7% larger than all-electron PySCF's, by up to 0.6 eV, and some metals' were off by as large a share or more. A small shift whose initial- and final-state parts nearly cancel can be off by a larger one. A member with unlike atoms of an element gives the sort that its note names. Unless the quantity names an element, that atom can be of another element from one member to the next, as the one that binds comes first. Outside metals each face has its own zero, its vacuum level, so a change of binding energy between faces includes that of their potentials, and spectra wouldn't show it as it stands. Members can differ in their site and coverage, and their own records have the known errors."], "members": [{"member": "bare C54-TiSi₂(001)", "note": "2p3/2 of surface Ti bonded to 8 Si, and to C of the species; its sort is unchecked against measurements", "r²SCAN": 0.78, "RPBE": 0.72, "PBEsol": 0.72}, {"member": "bare NiSi(010), in the setting Pnma, whose b is the shortest axis", "note": "2p3/2 of surface Ni bonded to H and 4 Si, and to C and B of the species; its sort is unchecked against measurements", "r²SCAN": -0.59, "RPBE": -0.57, "PBEsol": -0.55}, {"member": "bare RuAl(110)", "note": "3d5/2 of surface Ru bonded to H, 6 Al and 4 Ru, and to C and B of the species; its sort is unchecked against measurements", "r²SCAN": 0.19, "RPBE": 0.18, "PBEsol": 0.19}], "agreement": {"margin": 0.1, "all methods": {"on_each_member's_sign": {"agree": 3, "disagree": 0}, "on_each_pair's_order": {"agree": 3, "disagree": 0}}, "RPBE against r²SCAN": {"on_each_member's_sign": {"agree": 3, "disagree": 0}, "on_each_pair's_order": {"agree": 3, "disagree": 0}, "mean_difference": -0.0167, "mean_absolute_difference_as_percent_of_the_mean_size": 5.8, "mean_absolute_difference_in_changes_between_members_as_percent_of_their_mean_size": 5.8}, "PBEsol against r²SCAN": {"on_each_member's_sign": {"agree": 3, "disagree": 0}, "on_each_pair's_order": {"agree": 3, "disagree": 0}, "mean_difference": -0.00667, "mean_absolute_difference_as_percent_of_the_mean_size": 6.4, "mean_absolute_difference_in_changes_between_members_as_percent_of_their_mean_size": 7.3}}}]}